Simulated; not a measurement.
{"formula": "C18H14N4O2", "space_group": "P-1", "property": "band gap under pressure", "method": {"name": "r²SCAN+rVV10, from cells of slightly less and more volume with the shape and atoms relaxed, at 0 K", "program": "dft", "known_error": "In our tests of r²SCAN on nine mostly stiff crystals without moments, the gap's dE/d ln V was on average 1.0 eV from the measured one and its dE/dP 7 meV per GPa, though a soft crystal's error per GPa can be many times that."}, "notes": ["Its molecules, chains or layers are only weakly bound to one another, so the modulus, and any slope per GPa, is rough.", "The remaining notes are on the crystal's structure and ground state.", "In a crystal of molecules, the gap in r²SCAN+rVV10 was typically 35 to 45% narrower than by G₀W₀ in our tests."], "values": {"gap_slope_with_pressure_meV_per_GPa": -94.5, "gap_slope_with_log_volume_eV": 1.23, "least_direct_gap_slope_with_log_volume_eV": 1.03, "hydrostatic_bulk_modulus_GPa": 13.1}, "structure": {"cell": {"a": 5.709, "b": 7.596, "c": 8.685, "alpha": 81.65, "beta": 75.22, "gamma": 72.13}, "sites": [["C", "2i", 0.0266, 0.4345, 0.3533], ["C", "2i", 0.0438, 0.3571, 0.2013], ["C", "2i", 0.2105, 0.4698, 0.5629], ["C", "2i", 0.2384, 0.4037, 0.4168], ["C", "2i", 0.2498, 0.1498, 0.9039], ["C", "2i", 0.2923, 0.8044, 0.255], ["C", "2i", 0.3575, 0.2712, 0.9492], ["C", "2i", 0.3866, 0.0462, 0.7748], ["C", "2i", 0.3783, 0.933, 0.3059], ["H", "2i", 0.066, 0.1391, 0.9693], ["H", "2i", 0.1121, 0.7807, 0.3159], ["H", "2i", 0.2649, 1.0128, 0.4066], ["H", "2i", 0.3082, 0.9489, 0.7398], ["H", "2i", 0.3435, 0.4602, 0.1005], ["H", "2i", 0.3717, 0.4465, 0.6146], ["H", "2i", 0.4243, 0.3297, 0.3523], ["O", "2i", 0.1157, 0.714, 0.8116], ["N", "2i", 0.2514, 0.3696, 0.0851], ["N", "2i", 0.421, 0.702, 0.1315]], "relaxed_in": "r²SCAN+rVV10", "starting_structure": "a measured one from the Crystallography Open Database"}, "ground_state": {"method": "r²SCAN+rVV10", "program": "dft", "energy_above_hull_meV_per_atom": 193, "band_gap_eV": 3.09, "magnetic_order": "none"}, "notes_on_the_results": {"notes": ["With 2% less and more volume (steps of 0.02 in ln V), and the shape and atoms relaxed, the pressure changes by +0.28 and −0.24 GPa, which is a bulk modulus of 13.1 GPa. Each 1% of volume changes a by 0.34%, b by 0.27% and c by 0.37%, and the angles too.", "The r²SCAN+rVV10 gap changes by −25 meV when squeezed and by +24 meV when stretched, so dE/d ln V is 1.23 eV and dE/dP is −94.5 meV per GPa.", "The least direct gap changes by −21 meV when squeezed and by +20 meV when stretched, so its dE/d ln V is 1.03 eV and its dE/dP is −78.5 meV per GPa.", "The remaining notes are on the crystal's structure and ground state.", "Its volume ends 7% smaller than in the measured structure from which it began. The calculation leaves out thermal and zero-point expansion."]}, "run_times": {"this_property": ["r²SCAN+rVV10 relaxation in a fixed cell, 11 runs (38 atoms, 120 k-points): from 22 s (4 steps) to 76 s (9 steps) on 16 vCPUs, summing to 7.7 min.", "r²SCAN+rVV10 single point with band energies, 3 runs (38 atoms, 32 k-points, bands at 76 k-points): 7 to 17 s each on 16 vCPUs, summing to 39 s.", "Together these used 2.2 vCPU-hours."]}}